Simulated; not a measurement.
{"series": "Permittivity and gap: perovskite ATiO₃ with 2 Sr for A and 2 Zr for Ti in 8 formula units, with its cations in a quasi-random order, stress-free", "what_changes": "A", "about": "These values are gathered from the members' own records, and the series may have further members that aren't given here. A pair of members is compared in the methods that have both. The methods disagree on it if two put it in opposite orders, each by more than any stated margin, and it's otherwise too close to tell if one is within that margin. Signs are counted likewise. A percentage is null where the mean size is within the margin. Agreement between methods doesn't show that they're right.", "quantities": [{"quantity": "1000 over the mean static permittivity", "methods_and_checks": [{"for": ["Ba"], "about": "DFT in VASP at 0 K, in small ordered cells, from structures that the learned potential PET-MAD proposed. Each functional has its own relaxations. A ferroelectric cell's permittivity is that of one frozen domain. So a dopant or strain that makes it more polar can lower it here, and yet raise it at room temperature, by bringing the Curie point nearer. No such permittivity has a check against measurements. Of the checks against measurements that bear on such cells, r²SCAN+rVV10 passed 2 and missed 3, as the members' records say. It missed the check of changes with doping and alloying. A doped cell is one arrangement in one shape of cell, either of which can decide the sign of a change."}, {"for": ["Ca"], "about": "DFT in VASP at 0 K, in small ordered cells, from structures that the learned potential PET-MAD proposed. Each functional has its own relaxations. A ferroelectric cell's permittivity is that of one frozen domain. So a dopant or strain that makes it more polar can lower it here, and yet raise it at room temperature, by bringing the Curie point nearer. No such permittivity has a check against measurements. Of the checks against measurements that bear on such cells, r²SCAN+rVV10 passed 2 and missed 3, as the members' records say. It missed the check of changes with doping and alloying. A doped cell is one arrangement in one shape of cell, either of which can decide the sign of a change. Undoped CaTiO₃'s permittivity in r²SCAN+rVV10 is about 290 to 590 along its axes, against a measured 170 at room temperature (quoted by Železný and others)."}], "members": [{"member": "Ba", "note": "As the cell repeats, its added Sr and Zr atoms form endless rows of sites under 4 Å apart. By formal charges, its ions' shifts give a polarisation in µC/cm² of 21.7 in r²SCAN+rVV10, 23.2 in PBEsol and 20.6 in the LDA. Its own record lists a doubt.", "r²SCAN+rVV10": 22.4, "PBEsol": 19.8, "LDA": 16.5}, {"member": "Ca", "note": "As the cell repeats, its added Sr and Zr atoms form endless rows of sites under 4 Å apart. Its own record lists a doubt."}]}, {"quantity": "the permittivity between fields of ±1 MV/cm along the most polarisable axis", "methods_and_checks": ["DFT in VASP at 0 K, in small ordered cells, from structures that the learned potential PET-MAD proposed. Each functional has its own relaxations. Of the checks against measurements that bear on such cells, r²SCAN+rVV10 passed none and missed 1, as the members' records say. A doped cell is one arrangement in one shape of cell, either of which can decide the sign of a change."], "members": [{"member": "Ba", "note": "As the cell repeats, its added Sr and Zr atoms form endless rows of sites under 4 Å apart. The field switches it in the LDA. Its own record lists a doubt.", "r²SCAN+rVV10": 54.6, "PBEsol": 64.3, "LDA": 181.0}, {"member": "Ca", "note": "As the cell repeats, its added Sr and Zr atoms form endless rows of sites under 4 Å apart. Its own record lists a doubt."}]}, {"quantity": "the gap, in eV", "methods_and_checks": ["DFT in VASP at 0 K, in small ordered cells, from structures that the learned potential PET-MAD proposed. Each functional has its own relaxations, but for the hybrids and any G₀W₀, which are on the r²SCAN+rVV10 structures. Of the checks against measurements that bear on such cells, HSE06 passed 1 and missed none, as the members' records say. A doped cell is one arrangement in one shape of cell, either of which can decide the sign of a change."], "members": [{"member": "Ba", "note": "As the cell repeats, its added Sr and Zr atoms form endless rows of sites under 4 Å apart. Its own record lists a doubt.", "r²SCAN+rVV10": 2.84, "PBEsol": 2.41, "LDA": 2.33, "HSE06": 3.96, "dielectric-dependent hybrid": 4.09}, {"member": "Ca", "note": "As the cell repeats, its added Sr and Zr atoms form endless rows of sites under 4 Å apart. Its own record lists a doubt.", "r²SCAN+rVV10": 3.08, "PBEsol": 2.68, "LDA": 2.67, "HSE06": 4.25, "dielectric-dependent hybrid": 4.37}], "agreement": {"margin": 0.02, "all methods": {"on_each_member's_sign": {"agree": 2, "disagree": 0}, "on_each_pair's_order": {"agree": 1, "disagree": 0}}, "PBEsol against r²SCAN+rVV10": {"on_each_member's_sign": {"agree": 2, "disagree": 0}, "on_each_pair's_order": {"agree": 1, "disagree": 0}, "mean_difference": -0.415, "mean_absolute_difference_as_percent_of_the_mean_size": 14.0, "mean_absolute_difference_in_changes_between_members_as_percent_of_their_mean_size": 12.5}, "LDA against r²SCAN+rVV10": {"on_each_member's_sign": {"agree": 2, "disagree": 0}, "on_each_pair's_order": {"agree": 1, "disagree": 0}, "mean_difference": -0.46, "mean_absolute_difference_as_percent_of_the_mean_size": 15.5, "mean_absolute_difference_in_changes_between_members_as_percent_of_their_mean_size": 41.7}, "HSE06 against r²SCAN+rVV10": {"on_each_member's_sign": {"agree": 2, "disagree": 0}, "on_each_pair's_order": {"agree": 1, "disagree": 0}, "mean_difference": 1.15, "mean_absolute_difference_as_percent_of_the_mean_size": 38.7, "mean_absolute_difference_in_changes_between_members_as_percent_of_their_mean_size": 20.8}, "dielectric-dependent hybrid against r²SCAN+rVV10": {"on_each_member's_sign": {"agree": 2, "disagree": 0}, "on_each_pair's_order": {"agree": 1, "disagree": 0}, "mean_difference": 1.27, "mean_absolute_difference_as_percent_of_the_mean_size": 42.9, "mean_absolute_difference_in_changes_between_members_as_percent_of_their_mean_size": 16.7}}}]}